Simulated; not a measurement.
{"formula": "Dy2O3", "space_group": "Ia-3", "property": "electric field gradients and quadrupole couplings", "method": {"name": "r²SCAN", "program": "our DFT code", "known_error": "In our tests on 74 crystals, 83 quadrupole couplings of various elements lay typically 10% from the measured ones, and within 25% four times in five, though small ones can be far off."}, "notes": ["The gradients are for atoms at rest. Vzz is the tensor's principal value of largest size. A coupling is the size of eQVzz/h, for the isotope's tabulated quadrupole moment Q (Stone, IAEA, INDC(NDS)-0833, 2021). A site's number counts its element's sites in the structure's order.", "Any hyperfine field from the 4f moments of Dy is left out.", "The remaining notes are on the crystal's structure and ground state.", "Dy is calculated as trivalent, with its 4f electrons held in the core, so their moment and levels are left out. Its PAW file is pslibrary's, regenerated with an added f projector that was set by agreement with VASP.", "The gap in r²SCAN is usually too narrow, but the 4f levels that are left out, above all Pr's and Tb's, can really lie inside a wide gap, and make the real one narrower still."], "caution": "Some of these results are doubtful; see the notes after them.", "values": {"sites": {"Dy1": {"Vzz_1e21_V_per_m2": null}, "Dy2": {"Vzz_1e21_V_per_m2": null}, "O": {"Vzz_1e21_V_per_m2": 1.41, "asymmetry": 0.57, "Vzz_axis": "at 76° to its shortest bond (to Dy)", "isotope": "17O", "quadrupole_coupling_size_MHz": 0.875, "highest_NQR_line_MHz": 0.248}}}, "structure": {"cell": {"a": 10.598}, "sites": [["Dy", "8a", 0, 0, 0], ["Dy", "24d", 0.2825, 0, 0.25], ["O", "48e", 0.0986, 0.141, 0.6295]], "relaxed_in": "r²SCAN", "starting_structure": "a calculated one from the Materials Project"}, "ground_state": {"method": "r²SCAN", "program": "our DFT code", "energy_above_hull_meV_per_atom": 0, "magnetic_order_without_4f_moments": "none"}, "notes_on_the_results": {"notes": ["In 10²¹ V/m², Vzz comes out as +25.7 (asymmetry 0.00) at Dy1 and −13.3 (asymmetry 0.40) at Dy2. That isn't given as a value, since the 4f electrons are frozen as a round shell, which leaves out their own gradient.", "By Löwdin's projections, O's p orbital along the axis of Vzz holds 1.66 electrons, and the two across it 1.68 each on average. These counts move charge from anions to cations, so they compare only between sites with like neighbours, and to about 0.03 electron. In our tests an imbalance of under 0.2 electron followed the gradient poorly.", "The remaining notes are on the crystal's structure and ground state.", "Only estimates put some other structures of this formula higher, so one may still be lower. They rest partly on a stored DFT result in VASP's r²SCAN+rVV10, shifted by a fit to the scale of our DFT code's r²SCAN, and partly on a structure that a learned potential relaxed, and DFT didn't."]}, "run_times": {"this_property": ["Our DFT code, r²SCAN single point with electric field gradients (40 atoms, 4×4×4 k-mesh): 9 s on 16 vCPUs (AMD EPYC).", "Our DFT code, r²SCAN single point (40 atoms, 4×4×4 k-mesh): 13 s on 16 vCPUs (AMD EPYC).", "Together these used 5.9 vCPU-minutes."]}}